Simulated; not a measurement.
{"formula": "Fe3InSn5", "space_group": "P6/mmm", "property": "Mössbauer parameters", "of": {"nucleus": "119Sn"}, "method": {"name": "r²SCAN", "program": "dft", "known_error": "In our tests its isomer shifts missed 27 measured ones by 0.12 mm/s on average, and its splittings were typically a quarter off, and too large for tin(II)."}, "notes": ["The parameters are for atoms at rest. Velocities are for the γ ray of 23.87 keV. The splitting has the sign of eQVzz, for the excited level's tabulated quadrupole moment Q of −132 mb (Stone, IAEA, INDC(NDS)-0833, 2021). A site's number counts its element's sites in the structure's order.", "The hyperfine field rests on the calculated magnetic order, leaves out its orbital and dipolar parts, and isn't given as a value. At Sb in Pd₂MnSb it was 15% too large (Phys. Rev. C 13, OSTI 7362589).", "The isomer shift is against CaSnO₃ or SnO₂, from the density at the nucleus by a straight line that is fitted to the measured shifts of 27 sites. How well it ranks similar crystals hasn't been tested.", "Spin–orbit coupling is left out, which can move the gradients at and beside In and Sn. In our tests it moved some heavy elements' by next to nothing, and Bi's in Bi₂Se₃ by over half.", "The gradients are those of the magnetic state, whose order, uneven filling of the orbitals or slight distortion can give a site a gradient or an asymmetry that the structure's symmetry forbids.", "The remaining notes are on the crystal's structure and ground state.", "r²SCAN puts the magnetic metals Cr, Fe and Co too low in energy beside many of their compounds, so one that has been made can seem unstable, most of all where that element is among its competing phases. r²SCAN puts grey tin, the reference for Sn, about 0.1 eV per atom too far below white tin, the metal (against the real difference in Mehl et al., arXiv:2010.07168). So a metal's formation energy can be about 0.1 eV too high for each Sn atom, as our fit to measured intermetallics also finds, with a wide scatter. That changes its energy above the hull only where elemental Sn is a competing phase.", "r²SCAN can give a metal moments that are too large, or that the real one lacks, and can choose the wrong order."], "structure": {"cell": {"a": 5.23, "c": 8.516}, "sites": [["Fe", "3f", 0.5, 0, 0], ["In", "1b", 0, 0, 0.5], ["Sn", "1a", 0, 0, 0], ["Sn", "4h", "1/3", "2/3", 0.2758]], "relaxed_in": "r²SCAN", "starting_structure": "a calculated one from the Open Quantum Materials Database"}, "values": {"sites": {"Sn1": {"isomer_shift_mm_per_s": 1.98, "quadrupole_splitting_mm_per_s": -3.24, "Vzz_1e21_V_per_m2": 39.1, "asymmetry": 0, "Vzz_axis": "along c", "contact_hyperfine_field_T": null}, "Sn2": {"isomer_shift_mm_per_s": 2.31, "quadrupole_splitting_mm_per_s": 1.16, "Vzz_1e21_V_per_m2": -14.0, "asymmetry": 0, "Vzz_axis": "along c", "contact_hyperfine_field_T": null}}, "mean_isomer_shift_mm_per_s": 2.25}, "ground_state": {"method": "r²SCAN", "program": "dft", "energy_above_hull_meV_per_atom": 128, "magnetic_order": "ferromagnetic"}, "notes_on_the_results": {"notes": ["At Sn1 the calculation gives a contact hyperfine field of +11.4 T, counted as positive along the crystal's net spin moment.", "At Sn2 the calculation gives a contact hyperfine field of +27.7 T, counted as positive along the crystal's net spin moment.", "By Löwdin's projections, Sn1's valence shell holds 1.56 s and 2.90 p electrons, of which the p orbital along the axis of Vzz holds 0.70 electrons, and the two across it 1.10 each on average; Sn2's valence shell holds 1.54 s and 2.66 p electrons, of which the p orbital along the axis of Vzz holds 1.02 electrons, and the two across it 0.82 each on average. These counts move charge from anions to cations, so they compare only between sites with like neighbours, and to about 0.03 electron. In our tests such counts followed large changes of a gradient, but not always those of about 10%. In a few test crystals an s electron was worth about +3.6 mm/s of shift, and a p electron −0.4."]}, "run_times": {"this_property": ["r²SCAN single point with electric field gradients, 2 runs (9 atoms, spin-polarised): 43 s (1,152 k-points) and 72 s (2,560 k-points) on 16 vCPUs.", "r²SCAN single point (9 atoms, 600 k-points, spin-polarised): 78 s on 4 vCPUs (AMD EPYC).", "Together these used 36 vCPU-minutes."]}}